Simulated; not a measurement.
{"formula": "RbLiY2O4", "space_group": "Cmcm", "property": "band gap", "method": {"name": "HSE06, without phonons or spin–orbit coupling, but for the values that name the coupling", "program": "dft", "known_error": "In our tests on crystals other than halides to which it gave 4 to 6 eV, HSE06 missed 14 measured band gaps by 0.4 eV on average, nearly always too narrow, and 28 edges of absorption by as much, either way."}, "notes": ["HSE06's band edges were sought on its k-mesh, at points where the ground state's bands lie at or near their edges, and where its own levels pointed to a narrower gap. So a place that symmetry doesn't fix is usually taken from those bands, and is only rough.", "Coordinates of k are in the reciprocal axes of the conventional cell."], "structure": {"cell": {"a": 3.454, "b": 11.624, "c": 11.605}, "sites": [["Rb", "4c", 0, 0.0996, 0.25], ["Li", "4c", 0, 0.8186, 0.25], ["Y", "8f", 0, 0.3653, 0.0586], ["O", "4a", 0, 0, 0], ["O", "4c", 0, 0.3986, 0.25], ["O", "8f", 0, 0.2506, 0.5999]], "relaxed_in": "r²SCAN", "starting_structure": "a calculated one from the Alexandria database"}, "values": {"band_gap_eV": 5.15, "gap_type": "indirect", "valence_top_at": "near k = (0, 1, 0.27)", "conduction_bottom_at": "zone-boundary point k = (0, 1, 0)", "least_direct_gap_eV": 5.2, "least_direct_gap_at": "near k = (0, 1, 0.16)", "band_gap_with_spin_orbit_eV": 5.15}, "ground_state": {"method": "r²SCAN", "program": "dft", "energy_above_hull_meV_per_atom": 0, "band_gap_eV": 4.15, "magnetic_order": "none"}, "notes_on_the_results": {"notes": ["At their nearest, the two edges' k-points lie 0.15 Å⁻¹ apart.", "Spin–orbit coupling doesn't change the gap in r²SCAN on this structure, and so is taken not to change HSE06's."]}, "run_times": {"this_property": ["HSE06 single point with band energies (16 atoms, 24 k-points, bands at 5 k-points): 7 s on 16 vCPUs (AMD EPYC).", "r²SCAN+SOC single point with band energies (16 atoms, 48 k-points, with a search for the band edges over many further k-points): 15 s on 16 vCPUs (Intel Xeon).", "Together these used 5.9 vCPU-minutes.", "Of these, the runs added for a study of the band edges with spin–orbit coupling (methods run: r²SCAN+SOC) used 4.0 vCPU-minutes.", "A calculation may also rest on runs that weren't added for it."]}}